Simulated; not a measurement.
{"formula": "Sm3AgSiS7", "space_group": "P6_3", "property": "piezoelectric response", "method": {"name": "r²SCAN, from the Berry phases and stresses of strained cells, the Born charges and the vibrations at Γ, at 0 K", "program": "our DFT code", "known_error": "In our tests of r²SCAN on three crystals like wurtzite, d₃₃ was 2 to 20% from the measured one, and a soft crystal's coefficients, or those whose electrons' and atoms' parts largely cancel, can be much further off; none of those tests used our PAW files with 4f in the core."}, "notes": ["The coefficients are the independent ones of one domain, in Voigt's notation, with x along a and y in the plane of a and b. e is for a held strain, and d for a free crystal. Both change sign in the inverted crystal.", "The remaining notes are on the crystal's structure and ground state.", "Sm is calculated as trivalent, with its 4f electrons held in the core, so their moment and levels are left out. Its PAW file is pslibrary's, regenerated with an added f projector that was set by agreement with VASP.", "Sm's empty 4f level may really lie below the conduction band, and narrow the gap.", "r²SCAN puts Cu's and Ag's filled d levels too high, so such a compound's gap is typically 0.6 to 1.1 eV too narrow, and can close."], "structure": {"cell": {"a": 10.209, "c": 5.711}, "sites": [["Ag", "2a", 0, 0, 0], ["Sm", "6c", 0.1243, 0.36, 0.4537], ["Si", "2b", "1/3", "2/3", 0.8632], ["S", "2b", "1/3", "2/3", 0.231], ["S", "6c", 0.093, 0.2697, 0.9703], ["S", "6c", 0.1139, 0.5898, 0.7167]], "relaxed_in": "r²SCAN", "starting_structure": "a calculated one from the Materials Project"}, "values": {"largest_longitudinal_e_C_per_m2": 0.78, "largest_longitudinal_d_pC_per_N": 11.1, "largest_shear_d_pC_per_N": 14.8, "size_of_hydrostatic_d_pC_per_N": 0.5, "largest_longitudinal_g_mV_m_per_N": 73.5, "largest_thickness_coupling_k2_percent": 3.4, "largest_shear_thickness_coupling_k2_percent": 3.9, "largest_clamped_film_e31f_C_per_m2": 0.69, "largest_harvesting_figure_GPa": 3.3, "e_C_per_m2": {"e14": 0.17, "e15": 0.28, "e31": 0.36, "e33": -0.78}, "d_pC_per_N": {"d14": 4.5, "d15": 7.6, "d31": 5.8, "d33": -11.1}, "elastic_constants_GPa": {"C11": 122, "C12": 41.5, "C13": 53.0, "C33": 125, "C44": 36.9}}, "ground_state": {"method": "r²SCAN", "program": "our DFT code", "energy_above_hull_meV_per_atom": 0, "magnetic_order_without_4f_moments": "none"}, "notes_on_the_results": {"notes": ["The longitudinal e is largest in size along c, at −0.78 C/m². Of that, −0.17 comes from the electrons with the atoms held, and −0.61 from the atoms' shifts, to which the vibration at 165 cm⁻¹ (67% S and 29% Sm, by kinetic energy) gives −0.33.", "A plate's most nearly longitudinal thickness vibration has a coupling k² of up to 3.4%, with the plate's normal along c. Along it, the static permittivity with the cell held is 15.6, and the stiffness against stretching is 125 GPa. A shear thickness vibration's k² is up to 3.9%, with the normal along any direction 37° from c. Its motion is along (x, y, z) = (0.78, −0.25, −0.58) if the normal lies between x and z, with an e of 0.45 C/m² in size and a stiffness at zero field of 35.6 GPa. The static permittivity along that normal is 15.4.", "In a film that its substrate holds in the plane, the transverse coefficient e₃₁,f, which is the charge on its faces for a stretch in the plane, is up to 0.69 C/m² in size, with the film's normal along c. With that normal, e₃₁,f is +0.69 C/m² for any stretch in the plane. Of the +0.69, +0.14 comes from the electrons with the atoms held, and +0.55 from the atoms' shifts, to which the vibration at 165 cm⁻¹ (67% S and 29% Sm, by kinetic energy) gives +0.31. The harvesting figure e₃₁,f²/ε is up to 3.3 GPa, with the normal along c, where the film's relative permittivity is 16.2.", "In size, the largest longitudinal d is 11.1 pC/N, along c. The largest voltage coefficient g of a plate with electrodes on its faces, which is d over the free crystal's permittivity, both along its normal, is 73.5 mV m/N, along c. The largest shear coefficient of any cut is 14.8 pC/N in size, with the field along any direction 32° from c, and the shear in a plane that contains the field. The hydrostatic coefficient, which is the polarisation that an equal pressure on all sides gives, is 0.5 pC/N in size. For a field along the polar axis, in whichever sense gives the larger result, the least of the three principal strain coefficients is −5.8 pC/N."]}, "run_times": {"this_property": ["Our DFT code, r²SCAN DFPT Γ-point phonons, permittivity and Born charges with their ground state (24 atoms, 45 k-points, 288-point k-mesh for the field's response in a reduced basis): 30 min on 16 vCPUs (Intel Xeon).", "Our DFT code, r²SCAN single point with Berry-phase polarisation, 3 runs (24 atoms, 45 k-points): 71 to 79 s each on 4 vCPUs (Intel Xeon), summing to 3.7 min.", "Our DFT code, r²SCAN single point with Berry-phase polarisation, 2 runs (24 atoms, 45 k-points): 32 to 34 s each on 16 vCPUs (Intel Xeon).", "Together these used 8.7 vCPU-hours."]}}